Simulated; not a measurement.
{"material": "Zr2Be17", "space_group": "R-3m (166)", "method": "Plane-wave PAW DFT in our DFT code, on a perfect, fully ordered crystal, which may really be disordered, or stable only at another pressure or temperature. The main method, r²SCAN, relaxed it at 0 K within its space group, and searched its primitive cell for a lower electronic or magnetic state. Its Fermi surface is in r²SCAN, PBEsol, LAK (the meta-GGA of Lebeda, Aschebrock and Kümmel), HSE06 and r²SCAN with spin–orbit coupling, all from that structure and any moments, with no further search. Spin–orbit coupling is left out unless it's named. The interpolated bands were cut into sheets at a row of energies, for a thermal mean at 295 K, and Chambers's formula was summed over the electrons' semiclassical orbits on them, without magnetic breakdown. Except in any section on phonons, the scattering isn't calculated. Every state is assumed to have either the same mean free path λ or the same relaxation time, whose size then cancels from the weak-field Hall coefficient. In r²SCAN, PBEsol, LAK, HSE06 and r²SCAN with spin–orbit coupling the sheets are the program's coarser ones, since the run with the usual ones failed. The Hall tensors for assumed scattering in r²SCAN, PBEsol, LAK, HSE06 and r²SCAN with spin–orbit coupling, at 295 K, and any bands' parts of them, come instead from further runs, in which our own code summed the weak-field limit of Chambers's formula over the sheets' triangles, with no orbits. Those sheets were cut at the usual accuracy.", "definitions": "The Hall tensor R is that of E = (R B) × J, and is negative for electrons. Its mean is a third of its trace. The Hall density is 1/|eR|, from that mean, and counts the carriers only for a single round pocket. ρλ is the resistivity times an equal path, and its mean is that of the mean conductivity. The Hall mobility is the size of the mean R over the mean resistivity, so in an anisotropic metal it mixes directions. It's left out where the anisotropy is extreme, or puts it above the mobility for every choice of axes. The ballistic conductance is per area of the named plane. x lies along a, y in the plane of a and b, and z at right angles to both.", "tests": "Our tests, as shares of a Hall tensor's largest component (or of 0.5e-10 m³/C, if that is more), for assumed scattering: in the main method, finer meshes and sheets moved about 4,000 metals' tensors at 0 K by a median 0.3%, about one in 100 by over 10%, and the worst by 56%. Our own sum over the triangles stands in for the orbits where the usual sheets failed, where ρλ differs over tenfold between directions, or where the tensors at 0 and 295 K lie very far apart. In PBEsol, VASP with BoltzTraP2 repeated 131 cells of up to 8 atoms within a median 2.5% for equal paths and 5% for equal times, though a tenth were over about 20% off, and the worst 73%. The finer settings moved the mean transverse magnetoresistance at 100 T nm by a median 0.3% of itself and up to 20%, where it's over 0.001%. HSE06's k-mesh is twice as coarse as the others', and neither it nor the phonons' meshes were tested.", "lab_check": "Our Hall coefficients missed their lab check, which was fixed beforehand for equal paths. In 15 nonmagnetic compounds at room temperature, two of them silicides and none an aluminide, the main method's differed from the measured ones by a median 59%, with one sign wrong, and 5 of 14 elements' signs were wrong too. For equal times the compounds' differed by 57%, with no sign wrong. With the phonons' own scattering they differed by 39%, with no sign wrong, in the 14 that gave a value. Most of the measurements are of films or were read off figures, and three doubtful ones were left out. Other studies of three of our worst misses, which we looked for only afterwards, differ from those used by up to tenfold and lie nearer to ours, so these figures may overstate our errors up to twofold.", "series": ["The Be–Zr system: Hall coefficients", "Crystals in R-3m with 2+3+6+6 Be and 2 X in the primitive cell: Hall coefficients"], "doubts": ["Some of these results are doubtful; see the notes after them."], "with_the_phonons'_scattering": "Its phonons weren't calculated, so its stability is unchecked too.", "Hall_coefficient_at_295_K_for_assumed_scattering_1e-10_m3_C": {"r²SCAN": {"equal_mean_free_paths": {"field along a": 1.05, "field along c": 1.04, "mean": 1.05}, "equal_relaxation_times": {"field along a": 1.83, "field along c": 1.26, "mean": 1.64}}, "PBEsol": {"equal_mean_free_paths": {"field along a": 0.754, "field along c": 0.57, "mean": 0.693}, "equal_relaxation_times": {"field along a": 1.75, "field along c": 0.875, "mean": 1.46}}, "LAK": {"equal_mean_free_paths": {"field along a": 1.56, "field along c": 0.851, "mean": 1.33}, "equal_relaxation_times": {"field along a": 2.26, "field along c": 1.32, "mean": 1.95}}, "HSE06": {"equal_mean_free_paths": {"field along a": 1.7, "field along c": 0.581, "mean": 1.33}, "equal_relaxation_times": {"field along a": 2.51, "field along c": 1.28, "mean": 2.1}}, "r²SCAN with spin–orbit coupling": {"equal_mean_free_paths": {"field along a": 1.06, "field along c": 1.1, "mean": 1.08}, "equal_relaxation_times": {"field along a": 1.79, "field along c": 1.25, "mean": 1.61}}}, "its_mean_for_equal_paths": {"sign": "All 5 methods with a value have it positive, though they share that assumption.", "range_across_methods_1e-10_m3_C": 0.637, "as_percent_of_their_mean_size": 58.0}, "from_that_mean": {"r²SCAN": {"sign": "as of holes", "Hall_density_1e22_per_cm3": 5.97, "Hall_density_per_atom": 0.561, "Hall_mobility_for_each_nm_of_path_cm2_V_s": 0.573}, "PBEsol": {"sign": "as of holes", "Hall_density_1e22_per_cm3": 9.01, "Hall_density_per_atom": 0.847, "Hall_mobility_for_each_nm_of_path_cm2_V_s": 0.378}, "LAK": {"sign": "as of holes", "Hall_density_1e22_per_cm3": 4.7, "Hall_density_per_atom": 0.442, "Hall_mobility_for_each_nm_of_path_cm2_V_s": 0.724}, "HSE06": {"sign": "as of holes", "Hall_density_1e22_per_cm3": 4.71, "Hall_density_per_atom": 0.443, "Hall_mobility_for_each_nm_of_path_cm2_V_s": 0.721}, "r²SCAN with spin–orbit coupling": {"sign": "as of holes", "Hall_density_1e22_per_cm3": 5.8, "Hall_density_per_atom": 0.546, "Hall_mobility_for_each_nm_of_path_cm2_V_s": 0.587}}, "by_band_in_r²SCAN_for_equal_paths": {"about": "The bands near the Fermi level, upwards in energy, but for those with next to no part. Two that a screw axis sticks together on a face of the zone count as one.", "bands": [{"percent_of_the_conductivity": 0.1, "part_of_the_mean_Hall_coefficient_1e-10_m3_C": 0.104}, {"percent_of_the_conductivity": 49.3, "part_of_the_mean_Hall_coefficient_1e-10_m3_C": 6.65}, {"percent_of_the_conductivity": 50.6, "part_of_the_mean_Hall_coefficient_1e-10_m3_C": -5.71}]}, "magnetoresistance": {"about": "The rise of the resistivity in a field, in % and to no finer than 0.001, for equal paths. It depends only on the field times the path. A mean is over fields and currents along x, y and z. These values have no lab check.", "transverse_mean": {"r²SCAN": {"100 T nm": 3.3, "1000 T nm": 67.0}, "PBEsol": {"100 T nm": 3.3, "1000 T nm": 68.0}, "LAK": {"100 T nm": 3.3, "1000 T nm": 67.0}, "HSE06": {"100 T nm": 3.3, "1000 T nm": 66.0}, "r²SCAN with spin–orbit coupling": {"100 T nm": 3.3, "1000 T nm": 67.0}}, "longitudinal_mean": {"r²SCAN": {"100 T nm": 2.0, "1000 T nm": 30.0}, "PBEsol": {"100 T nm": 2.0, "1000 T nm": 30.0}, "LAK": {"100 T nm": 1.9, "1000 T nm": 30.0}, "HSE06": {"100 T nm": 1.9, "1000 T nm": 30.0}, "r²SCAN with spin–orbit coupling": {"100 T nm": 1.9, "1000 T nm": 30.0}}, "in_r²SCAN_at_100_T_nm": {"field along x": {"current along x": 2.0, "current along y": 3.0, "current along z": 3.3}, "field along y": {"current along x": 3.0, "current along y": 1.9, "current along z": 3.3}, "field along z": {"current along x": 3.6, "current along y": 3.6, "current along z": 2.1}}}, "Fermi_surface": {"r²SCAN": {"rho_lambda_1e-16_ohm_m2": {"along a": 18.5, "along c": 17.7, "mean": 18.3}, "mean_speed_1e5_m_s": 6.58, "ballistic_conductance_1e15_S_m2": {"(0001)": 0.417, "(10-10)": 0.409, "(11-20)": 0.399, "(10-11)": 0.41}}, "PBEsol": {"rho_lambda_1e-16_ohm_m2": {"along a": 18.7, "along c": 17.5, "mean": 18.3}, "mean_speed_1e5_m_s": 6.13, "ballistic_conductance_1e15_S_m2": {"(0001)": 0.421, "(10-10)": 0.406, "(11-20)": 0.396, "(10-11)": 0.408}}, "LAK": {"rho_lambda_1e-16_ohm_m2": {"along a": 18.6, "along c": 17.9, "mean": 18.3}, "mean_speed_1e5_m_s": 6.73, "ballistic_conductance_1e15_S_m2": {"(0001)": 0.412, "(10-10)": 0.407, "(11-20)": 0.397, "(10-11)": 0.408}}, "HSE06": {"rho_lambda_1e-16_ohm_m2": {"along a": 18.7, "along c": 17.8, "mean": 18.4}, "mean_speed_1e5_m_s": 7.26, "ballistic_conductance_1e15_S_m2": {"(0001)": 0.413, "(10-10)": 0.405, "(11-20)": 0.394, "(10-11)": 0.407}}, "r²SCAN with spin–orbit coupling": {"rho_lambda_1e-16_ohm_m2": {"along a": 18.6, "along c": 17.8, "mean": 18.3}, "mean_speed_1e5_m_s": 6.55, "ballistic_conductance_1e15_S_m2": {"(0001)": 0.415, "(10-10)": 0.407, "(11-20)": 0.397, "(10-11)": 0.408}}}, "at_0_K": {"Hall_coefficient_1e-10_m3_C": {"r²SCAN": {"equal_mean_free_paths": {"field along a": 1.61, "field along c": 3.08, "mean": 2.1}, "equal_relaxation_times": {"field along a": 2.0, "field along c": 2.63, "mean": 2.21}}}, "largest_change_of_a_component_with_finer_meshes_and_sheets_in_r²SCAN": {"equal_mean_free_paths": {"1e-10_m3_C": 0.021, "percent_of_the_largest_component": 0.7}, "equal_relaxation_times": {"1e-10_m3_C": 0.001, "percent_of_the_largest_component": 0.0}}}, "copper_calculated_likewise": {"Hall_coefficient_at_295_K_1e-10_m3_C": {"with_the_phonons'_scattering": {"r²SCAN": -0.399, "PBEsol": -0.389, "RPBE": -0.477}, "equal_mean_free_paths": {"r²SCAN": -0.357, "PBEsol": -0.358, "LAK": -0.35, "HSE06": -0.375}, "equal_relaxation_times": {"r²SCAN": -0.452, "PBEsol": -0.453, "LAK": -0.444, "HSE06": -0.472}}, "transverse_magnetoresistance_at_100_T_nm_percent": {"r²SCAN": 0.027, "PBEsol": 0.027, "LAK": 0.027, "HSE06": 0.028}}, "structure_in_r²SCAN": {"conventional_cell": {"lengths_A": [7.5116, 7.5116, 10.9752], "angles_deg": [90.0, 90.0, 120.0]}, "primitive_vectors_A": [[3.7558, 2.1684, 3.6584], [-3.7558, 2.1684, 3.6584], [0.0, -4.3368, 3.6584]], "fractional_sites": [["Zr", 0.3375, 0.3375, 0.3375], ["Zr", 0.6625, 0.6625, 0.6625], ["Be", 0.0963, 0.0963, 0.0963], ["Be", 0.9037, 0.9037, 0.9037], ["Be", 0.0, 0.0, 0.5], ["Be", 0.5, 0.0, 0.0], ["Be", 0.0, 0.5, 0.0], ["Be", 0.2867, 0.7133, 0.0], ["Be", 0.0, 0.2867, 0.7133], ["Be", 0.7133, 0.0, 0.2867], ["Be", 0.7133, 0.2867, 0.0], ["Be", 0.0, 0.7133, 0.2867], ["Be", 0.2867, 0.0, 0.7133], ["Be", 0.6571, 0.1591, 0.6571], ["Be", 0.6571, 0.6571, 0.1591], ["Be", 0.1591, 0.6571, 0.6571], ["Be", 0.3429, 0.8409, 0.3429], ["Be", 0.8409, 0.3429, 0.3429], ["Be", 0.3429, 0.3429, 0.8409]]}, "notes_on_the_results": {"doubts": ["In HSE06 the program warned of a possible lower state, with a gap or unpaired spins, though true metals can get that warning too. None was searched for.", "In r²SCAN its bands' parts of the mean Hall coefficient for equal paths nearly cancel, so unequal scattering could change even its sign."]}, "run_times": ["r²SCAN relaxation of the crystal, with a search for lower electronic states, in our DFT code (19 atoms): 123 s on 32 vCPUs (Intel Xeon).", "r²SCAN Fermi sheets at 295 K, with their orbits in a magnetic field, in our DFT code, in which at least one calculation stopped for want of memory: 86 s on 16 vCPUs (Intel Xeon).", "r²SCAN Fermi sheets at 295 K, with their orbits in a magnetic field, in our DFT code (19 atoms): 189 s on 16 vCPUs (Intel Xeon).", "r²SCAN Fermi sheets at 0 K, with their orbits in a magnetic field, in our DFT code, 2 runs (19 atoms): 40 to 76 s each on 16 vCPUs (AMD EPYC, Intel Xeon).", "PBEsol Fermi sheets at 295 K, with their orbits in a magnetic field, in our DFT code, in which at least one calculation stopped for want of memory: 24 s on 16 vCPUs (AMD EPYC).", "PBEsol Fermi sheets at 295 K, with their orbits in a magnetic field, in our DFT code (19 atoms): 98 s on 16 vCPUs (Intel Xeon).", "LAK Fermi sheets at 295 K, with their orbits in a magnetic field, in our DFT code, in which at least one calculation stopped for want of memory: 98 s on 16 vCPUs (Intel Xeon).", "LAK Fermi sheets at 295 K, with their orbits in a magnetic field, in our DFT code (19 atoms): 85 s on 16 vCPUs (Intel Xeon).", "HSE06 Fermi sheets at 295 K, with their orbits in a magnetic field, in our DFT code, in which at least one calculation stopped for want of memory: 100 s on 16 vCPUs (AMD EPYC 9755).", "HSE06 Fermi sheets at 295 K, with their orbits in a magnetic field, in our DFT code (19 atoms): 77 s on 16 vCPUs (AMD EPYC).", "r²SCAN with spin–orbit coupling Fermi sheets at 295 K, with their orbits in a magnetic field, in our DFT code, in which at least one calculation stopped for want of memory: 220 s on 16 vCPUs (Intel Xeon).", "r²SCAN with spin–orbit coupling Fermi sheets at 295 K, with their orbits in a magnetic field, in our DFT code (19 atoms): 126 s on 16 vCPUs (Intel Xeon).", "r²SCAN Fermi sheets at 295 K, for the sum over their triangles, in our DFT code (19 atoms): 568 s on 16 vCPUs (AMD EPYC).", "PBEsol Fermi sheets at 295 K, for the sum over their triangles, in our DFT code (19 atoms): 674 s on 16 vCPUs (Intel Xeon).", "LAK Fermi sheets at 295 K, for the sum over their triangles, in our DFT code (19 atoms): 1,501 s on 16 vCPUs (Intel Xeon).", "HSE06 Fermi sheets at 295 K, for the sum over their triangles, in our DFT code (19 atoms): 577 s on 16 vCPUs (AMD EPYC).", "r²SCAN with spin–orbit coupling Fermi sheets at 295 K, for the sum over their triangles, in our DFT code (19 atoms): 1,501 s on 16 vCPUs (AMD EPYC)."]}